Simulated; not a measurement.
{"formula": "Mg(H2PO4)2·2H2O", "space_group": "P2_1/c", "property": "Seebeck coefficient against doping and temperature", "of": {"carriers": "holes"}, "method": {"name": "Boltzmann equation at a constant relaxation time, on HSE06's bands with spin–orbit coupling, as our own script fitted them to its levels and r²SCAN's", "program": "The DFT code and BoltzTraP2 26.3.1", "known_error": "In our only tests with gaps over 1 eV in r²SCAN, on three oxides and TiCoSb, whose gaps reach 2.2 eV, it fell short of all 14 measured coefficients, typically by a third. Our checks add no k-points between the lines that a note describes, so a value can occasionally be off by several times what they show, above all where many bands cross near an edge, as in a supercell."}, "notes": ["Each mass is that of one parabolic band with as many holes and the same conductivity or Seebeck coefficient.", "The values without an axis are for grains of all orientations side by side. In so low a symmetry the axes are the conductivity's principal ones, which are found anew at each doping and temperature.", "While one sign of carrier conducts, the coefficient depends on how the relaxation time changes with energy, and not on its length. The second set of values has scattering in proportion to the density of states, which in doped crystals missed measurements by more, nearly always falling short, and sometimes had the wrong sign.", "Doping only moves the Fermi level in the static crystal's bands, which is crude at 10²¹ per cm³. Phonon drag and polarons are left out, and whether the crystal can be so doped or so heated isn't calculated.", "The remaining notes are on the crystal's structure and ground state.", "The gap in r²SCAN+rVV10 is typically 20 to 30% too narrow, by our tests."], "caution": "Some of these results are doubtful; see the notes after them.", "structure": {"cell": {"a": 5.225, "b": 9.89, "c": 8.53, "beta": 123.78}, "sites": [["Mg", "2a", 0, 0, 0], ["H", "4e", 0.1164, 0.2182, 0.5046], ["H", "4e", 0.4021, 0.5759, 0.3361], ["H", "4e", 0.4153, 0.0465, 0.7287], ["H", "4e", 0.4659, 0.6125, 0.1055], ["P", "4e", 0.1019, 0.714, 0.8425], ["O", "4e", 0.0069, 0.163, 0.8519], ["O", "4e", 0.1288, 0.1614, 0.6063], ["O", "4e", 0.1246, 0.6336, 0.3622], ["O", "4e", 0.4229, 0.6471, 0.9834], ["O", "4e", 0.4681, 0.0355, 0.2036]], "relaxed_in": "r²SCAN+rVV10", "starting_structure": "a calculated one from the Materials Project"}, "values": {"net_doping_per_cm3": [1e+18, 1e+19, 1e+20, 1e+21], "seebeck_coefficient_microvolt_per_K": {"300 K": [799, 601, 402, 202], "600 K": [828, 630, 431, 230], "900 K": [843, 644, 446, 244]}, "seebeck_coefficient_with_scattering_by_density_of_states_microvolt_per_K": {"300 K": [799, 600, 403, 210], "600 K": [842, 644, 445, 245], "900 K": [853, 654, 456, 254]}, "seebeck_coefficient_by_axis_microvolt_per_K": {"best conducting": {"300 K": [null, null, null, null], "600 K": [null, null, null, null], "900 K": [843, 644, 445, 243]}, "second": {"300 K": [790, 591, 393, 194], "600 K": [823, 624, 426, 224], "900 K": [837, 639, 440, 238]}, "third": {"300 K": [766, 568, 369, 167], "600 K": [820, 621, 423, 225], "900 K": [856, 657, 459, 261]}}, "conductivity_over_relaxation_time_1e18_per_ohm_m_s": {"300 K": [0.0017, 0.017, 0.17, 1.6], "600 K": [0.0011, 0.011, 0.11, 1.1], "900 K": [0.00084, 0.0084, 0.084, 0.8]}, "conductivity_over_relaxation_time_by_axis_1e18_per_ohm_m_s": {"best conducting": {"300 K": [null, null, null, null], "600 K": [null, null, null, null], "900 K": [0.0012, 0.012, 0.12, 1.2]}, "second": {"300 K": [0.002, 0.02, 0.2, 1.8], "600 K": [0.0012, 0.012, 0.12, 1.2], "900 K": [0.00088, 0.0088, 0.088, 0.83]}, "third": {"300 K": [0.001, 0.01, 0.099, 0.85], "600 K": [0.00055, 0.0055, 0.054, 0.5], "900 K": [0.0004, 0.004, 0.04, 0.38]}}, "fermi_level_below_the_valence_band_top_eV": {"300 K": [-0.19, -0.13, -0.07, -0.01], "600 K": [-0.43, -0.31, -0.19, -0.07], "900 K": [-0.67, -0.5, -0.32, -0.13]}, "conductivity_mass_in_electron_masses": {"300 K": [16, 16, 16, 17], "600 K": [25, 25, 25, 26], "900 K": [33, 34, 34, 35]}, "seebeck_mass_in_electron_masses": {"300 K": [11, 11, 11, 9.8], "600 K": [6.7, 6.7, 6.6, 6.2], "900 K": [5.0, 5.0, 5.0, 4.7]}, "highest_power_factor_over_relaxation_time_1e10_W_per_m_K2_s": {"300 K": 6.6, "600 K": 5.7, "900 K": 4.8}, "doping_at_that_power_factor_per_cm3": {"300 K": 1e+21, "600 K": 1e+21, "900 K": 1e+21}, "seebeck_coefficient_at_that_power_factor_microvolt_per_K": {"300 K": 202, "600 K": 230, "900 K": 244}, "gap_of_these_bands_eV": 7.66}, "ground_state": {"method": "r²SCAN+rVV10", "program": "dft", "energy_above_hull_meV_per_atom": 0, "magnetic_order": "none"}, "notes_on_the_results": {"notes": ["The holes are so heavy that they may hop rather than move in bands, which the calculation assumes.", "The bands are r²SCAN's, corrected by a fit to HSE06's own levels at 37 k-points. Near the edges the fit misses a point that is left out of it by about 1 meV, on average.", "The bands have a gap of 7.66 eV, against a gap of 6.41 eV in r²SCAN with spin–orbit coupling.", "Within 0.3 eV of their top, the valence bands have maxima at a point near k = (0.19, 0, −0.49) (2 valleys), at the zone-boundary point k = (0, 0.5, 0.5) (one valley, 0.03 eV lower), at the zone-boundary point k = (0.5, 0, −0.5) (one valley, 0.07 eV lower), at the zone-boundary point k = (0, 0, 0.5) (one valley, 0.16 eV lower) and further off at other points. Here k is in the reciprocal axes of the conventional cell. Valleys with a barrier of under 15 meV between them count as one. Where two bands cross, the interpolation can make the crossing look like a valley.", "The sums count the calculated bands' states within 1.2 eV of the band edges, with BoltzTraP2's limit on the Fermi function's argument (fd._FD_XMAX) set to 60. For the second set, our script finds the mean squared velocity at each energy in bins of 0.005 meV, on up to eight randomly shifted k-meshes.", "BoltzTraP2 interpolated the bands from 438 k-points that symmetry leaves distinct, and misses further points near the edges by about 1 meV. The crystal's lattice planes lie up to 9.9 Å apart, so each k-point near a band edge was put on a line of 12 across the zone, at right angles to those planes. As a check, the sums were repeated with lines of half as many, and with a Fourier series that is smoother from one line to the next, each time with other random shifts. That changes the given tables of Seebeck coefficients and conductivities by 5% or less, with a coefficient's size taken as at least 86 μV/K and at most 500. Any that it changes by over 5%, or doesn't give, is null, as is an axis's coefficient wherever its conductivity is. So is any mass or power factor that rests on one, or itself changes by over 10%, or whose best doping isn't settled.", "The highest power factor is sought among the dopings of 10¹⁷ to 10²¹ per cm³ that give the coefficient the carriers' own sign, and leave the Fermi level within 0.5 eV of the gap. At 300, 600 and 900 K it is still rising at one of those limits."]}, "run_times": {"this_property": ["r²SCAN single point, 2 runs (42 atoms): 9 s (36 k-points) and 14 s (108 k-points) on 16 vCPUs (AMD EPYC).", "r²SCAN single point with band energies, 2 runs (42 atoms, 36 k-points): 7 s (bands at 15 k-points) and 18 s (bands at 77 k-points) on 16 vCPUs (AMD EPYC).", "r²SCAN+SOC single point with band energies, 5 runs (42 atoms, 36 k-points): from 41 s (bands at 7 k-points) to 1.7 min (bands at 42 k-points) on 16 vCPUs, summing to 5.6 min.", "Gaussian-process model of a hybrid's correction to the bands, 3 runs: 1 to 2 s each on 4 vCPUs, summing to 4 s.", "HSE06+SOC single point with band energies, 3 runs (42 atoms, 12 k-points, light settings): from 86 s (bands at 12 k-points) to 6.0 min (bands at 9 k-points) on 32 vCPUs, summing to 11 min.", "r²SCAN+SOC single point with band energies, 4 runs (42 atoms, 36 k-points): from 2.3 min (bands at 73 k-points) to 4.3 min (bands at 72 k-points) on 16 vCPUs (Intel Xeon), summing to 12 min.", "BoltzTraP2, band interpolation and Boltzmann transport, 3 runs (42 atoms, 14 bands): from 43 s (284 irreducible k-points) to 47 s (438 irreducible k-points) on 4 vCPUs (AMD EPYC), summing to 2.3 min.", "BoltzTraP2, band interpolation and search for valleys (42 atoms, 14 bands, 154 irreducible k-points): 5 s on 4 vCPUs (AMD EPYC).", "Together these used 11 vCPU-hours."]}}